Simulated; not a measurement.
{"formula": "Y2Ag7Al3", "space_group": "P2/m", "property": "optical response and colour of a metal", "method": {"name": "r²SCAN", "program": "dft", "known_error": "In our tests on 21 metals, its reflectance near 633 nm missed the measured one by 4 percentage points in the median, but by 19 to 28 in copper, TiN and AuAl₂, and in an earlier test by 38 in VN."}, "notes": ["The spectrum is that of independent particles, without local fields or spin–orbit coupling. The free electrons' damping isn't calculated, but taken as 0.1 eV. The transitions between bands are smeared by 0.1 eV, and their lifetimes, which would smooth peaks and dips, are left out.", "A reflectance is a flat surface's at normal incidence, and the colour is that of its mirror reflection in daylight. They and ε are means over polarisations. The film is free-standing and has that mean ε, and the sunlight is AM1.5G. The sphere is far smaller than the wavelength, and a value for a range is a mean over photon energy. The dip is the lowest clear local minimum from 390 to 750 nm, and its place is only rough.", "r²SCAN puts the filled d bands of Ag too high, so any transitions from them begin too low, in a true metal by some tenths of an eV.", "The lowest plasmon is taken as the first energy at which ε₁ rises through zero with an ε₂ under 2, or under 5 if that zero is sharp. The strongest peak of energy loss can lie far higher. Over 8 eV ε₁ often grazes zero, so the plasmon can be many eV wide, and another zero could have counted. Its energy hasn't been tested against measurement."], "values": {"unscreened_plasma_energy_of_free_electrons_eV": 4.63, "least_unscreened_plasma_energy_over_polarisations_eV": 4.12, "polarisation_of_plasmon_and_onset": "in the direction in which the crystal conducts best", "lowest_plasmon_eV": 9.57, "interband_onset_eV": null, "reflectance_percent": {"450 nm": 42, "550 nm": 48, "633 nm": 61, "650 nm": 62}, "permittivity_at_633_nm": {"ε1": -6.5, "ε2": 9.8}, "dip_in_reflectance": {"wavelength_nm": 420, "reflectance_percent": 40}, "interband_ε2": {"0.5 eV": 108, "0.75 eV": 54, "1 eV": 26, "1.25 eV": 17, "1.5 eV": 14, "2 eV": 9.3, "3 eV": 9.4, "5 eV": 6.0}, "plasmonic_quality_−ε1/ε2_at_633_nm": 0.67, "colour_CIELAB": {"L*": 76, "a*": 6, "b*": 9, "C*": 10}, "sunlight_absorbed_by_an_opaque_piece_percent": 35, "daylight_through_a_10_nm_film_percent": 41, "width_of_hyperbolic_range_eV": 0.0, "absorption_of_a_small_sphere_in_water_um2_per_um3": {"400 to 700 nm": 26, "700 to 1350 nm": 5.4}, "mean_interband_ε2_from_800_to_2500_nm": 37}, "structure": {"cell": {"a": 5.526, "b": 4.525, "c": 9.24, "beta": 90.51}, "sites": [["Y", "2m", 0.2406, 0, 0.749], ["Ag", "1b", 0, 0.5, 0], ["Ag", "1e", 0.5, 0.5, 0], ["Ag", "1f", 0, 0.5, 0.5], ["Ag", "2m", 0.2552, 0, 0.0933], ["Ag", "2m", 0.2699, 0, 0.4123], ["Al", "1h", 0.5, 0.5, 0.5], ["Al", "2n", 0.2427, 0.5, 0.2486]], "relaxed_in": "r²SCAN", "starting_structure": "a calculated one, made by putting other elements into a structure from the Materials Project or the Crystallography Open Database and relaxing it with the learned potential PET-OMat"}, "ground_state": {"method": "r²SCAN", "program": "dft", "energy_above_hull_meV_per_atom": 39, "magnetic_order": "none"}, "notes_on_the_results": {"notes": ["The free electrons' plasma energy is 4.63 eV (5.2 along b, 4.5 along c and 4.1 along a). The plasmon is given for light polarised in the direction in which the crystal conducts best. That polarisation's ε₁ first rises through zero at 2.77 eV, but with an ε₂ of 8.9 that is too damped to count as a plasmon. The lowest zero that is sharp, or has little loss, is the plasmon at 9.57 eV.", "For light polarised in the direction in which the crystal conducts best, the ε₂ of the transitions between bands is already over 1 at 0.3 eV, the lowest energy that is looked at, so no onset is given. A clear window, in which it stays under 1 just above the plasmon, is looked for only where the plasmon lies under 5 eV.", "At 633 nm, depending on the polarisation, the reflectance runs from 56 to 66%, a contrast of 10 points.", "The absorption of a small sphere of it in water has no strong, clear peak between 0.5 and 5 eV, but rises to 88 μm² per μm³ by 5 eV. The sphere's plasmon needs ε₁ near −3.5 and a small ε₂.", "From 2.77 eV to 3.67 eV, ε₁ is negative for one polarisation and positive for another. But to count as hyperbolic it has to be larger in size than ε₂ in both, and no such range is 0.05 eV wide. Within that stretch it comes nearest at 3.08 eV, where ε is −1.2 + 10i at 26° from a and 2.2 + 9.9i along b."]}, "run_times": {"this_property": ["r²SCAN single point with independent-particle optics (12 atoms, 252 k-points, 126-point k-mesh for the optics, 161 bands, k·p interpolation between the k-points): 45 s on 16 vCPUs (AMD EPYC)."]}}